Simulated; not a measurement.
{"formula": "ZnTiO3", "space_group": "R-3", "property": "core-level binding energy in X-ray photoemission", "of": {"line": "O 1s"}, "method": {"name": "HSE06 without the valence electrons' spin–orbit coupling, with a core electron taken out of one atom in a supercell of 80 atoms, and the valence electrons relaxed (ΔSCF)", "program": "dft", "known_error": "In our tests without moments, this calculation in HSE06 missed 25 measured lines of B to Ti by 0.45 eV on average, mostly on the low side."}, "notes": ["The hole leaves the supercell charged. The DFT code adds 0.42 eV for its periodic images, with the electrons' permittivity of 4.6 to 5.7 that it gives in r²SCAN.", "Counted from the valence band's top, an energy tells as much of that top as of the atom's charge, and a spectrum that is counted from the Fermi level would lie higher.", "The energies are the calculation's own, with no measured line to set their scale. In the supercell, the DFT code's search for a lower state of the electrons was off. Satellites, vibrations and surfaces are left out.", "The remaining notes are on the crystal's structure and ground state.", "In a wide-gap oxide of Ti, V, Nb, Ta, Mo or W, the gap in r²SCAN is typically 0 to 15% below the measured edge of absorption, by our tests."], "caution": "The crystal's structure or ground state is in some doubt; see the notes after the results.", "structure": {"cell": {"a": 5.071, "c": 13.874}, "sites": [["Zn", "6c", 0, 0, 0.1395], ["Ti", "6c", 0, 0, 0.3542], ["O", "18f", 0.0163, 0.3702, 0.9209]], "relaxed_in": "r²SCAN", "starting_structure": "a calculated one from the Materials Project"}, "values": {"binding_energy_from_the_valence_band_top_eV": 526.43, "counted_from": "the valence band's top"}, "ground_state": {"method": "r²SCAN", "program": "dft", "energy_above_hull_meV_per_atom": 9, "magnetic_order": "none"}, "notes_on_the_results": {"notes": ["The same calculation in plain r²SCAN gives 527.90 eV. Part of that difference is the core's own, and alike in all of the element's crystals.", "The energies include +0.07 eV, by which a finer search of the k-points moves their zero in the ground state's own functional.", "The remaining notes are on the crystal's structure and ground state.", "Only estimates put some other structures of this formula higher, so one may still be lower. They rest partly on a stored DFT result in the DFT code's r²SCAN, and partly on structures that a learned potential relaxed, and DFT didn't."]}, "run_times": {"this_property": ["HSE06 single point (10 atoms, 72 k-points): 9 s on 16 vCPUs (AMD EPYC).", "r²SCAN DFPT permittivity and Born charges with their ground state (10 atoms, 98 k-points, 98-point k-mesh for the density and further k-points of its own for the field's response): 6 s on 16 vCPUs (AMD EPYC).", "pydefect, image-charge correction: 1 s on 4 vCPUs (AMD EPYC).", "HSE06 ΔSCF core-level binding energy from a ground state and a spin-polarised core-hole run (80 atoms, 9 k-points): 22 min on 32 vCPUs (AMD EPYC).", "r²SCAN single point (10 atoms, 72 k-points): 5 s on 4 vCPUs (AMD EPYC).", "r²SCAN ΔSCF core-level binding energy from a ground state and a spin-polarised core-hole run (80 atoms, 9 k-points): 2.0 min on 16 vCPUs (AMD EPYC).", "Together these used 12 vCPU-hours."]}}